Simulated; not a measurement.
{"material": "CaBi₂ on diamond(111)", "family": "contacts to diamond", "design": {"semiconductor": "diamond", "face": "(111)", "contact": "CaBi2", "termination": null}, "name": "CaBi₂ on diamond(111)", "semiconductor": "diamond", "semiconductor_face": "(111)", "contact": "CaBi2", "contact_structure": "relaxed from COD 7226121", "contact_space_group": "Cmcm", "spin": "none, so any magnetic order is left out", "terminating_element": null, "segregated_element": null, "method": "Periodic cells of alternating semiconductor and contact, each with two interfaces and its own orientation of the contact, which takes the strain. The learned potential PET-MAD chose each cell's endings and arrangement. Our DFT code then relaxed all but the semiconductor's middle in r²SCAN (PAW, 480 eV). A barrier joins r²SCAN's Fermi level to the bulk's HSE06 band edges through the electrostatic potential in that middle, with spin–orbit coupling in the valence edge. It and the interface energy are means of the cell's two interfaces. The interface energy is against the bulk semiconductor and the strained contact, whose strain energy is the learned potential's, at the chemical potentials given, which are in the middle of any range that is left free, and against the pure element for any added atoms. That with no reservoir has each cell at the potentials that favour it least, of those that the two crystals allow. A relaxation has settled once its forces are under 0.12 eV/Å and the next step promises under 0.03 eV, or once they are under 0.35 eV/Å and two steps have gained under 0.03 eV.", "check_against_measurements": {"summary": "This method failed its comparison with measurements on such contacts. Against published hole barriers of 38 contacts on bare or terminated diamond, it was 0.62 eV off (root mean square), and 0.31 eV too high on average. The difference between two contacts or terminations was 0.66 eV off, which ties with the 0.67 eV of predicting none. Compounds and interface energies are unchecked. That comparison came before terminated faces were made to keep their order, and a rerun of most of those cases was no better. The calculated gap is 5.30 eV, against a measured 5.47 (as quoted by Baumann and Nemanich, Journal of Applied Physics 83, 2072, 1998). So these values are this method's, and aren't known to be a real contact's.", "properties": {}}, "notes": ["every interface is clean and at 0 K; the search lets the outer 3 to 4 Å of each crystal mix, which for a reactive metal can take up most or all of the contact, as that may be only 11 Å thick", "the search is short and can miss the lowest arrangement, and the barriers have no image lowering or band bending", "the k-mesh is shifted to leave out the zone's centre, so states at a band's very edge aren't sampled; a negative barrier means that the Fermi level lies in the band, and its size is rough", "VASP supplied the band edges' small steps from the k-mesh to the true extrema, and the spin–orbit shift"], "electron_barrier_eV": 3.87, "hole_barrier_eV": 1.42, "hse06_band_gap_eV": 5.3, "interface_energy_J_per_m2": 3.88, "interface_energy_with_no_reservoir_J_per_m2": 4.14, "values_are": "means over the cells", "cells_without_a_result": 0, "barrier_standard_error_eV": 0.11, "barrier_standard_error_is": "from these cells' scatter", "chemical_potentials_against_the_elements_eV": {"C": 0.0, "Ca": -0.93, "Bi": -0.46}, "cells": [{"contact_face": "(010)", "contact_strains_percent": [5.5, -3.7], "area_angstrom2": 22.0, "formula": "C72Bi6Ca4", "electron_barrier_eV": 3.76, "hole_barrier_eV": 1.54, "interface_energy_J_per_m2": 3.74, "k_mesh": [6, 6, 1], "largest_force_eV_per_angstrom": 0.317, "relaxation_settled": true, "thickest_mixed_layer_angstrom": 0.0, "contact_atoms": 10, "contact_atoms_over_3.6_angstrom_from_the_semiconductors": 6, "structure_from_the_learned_potential": {"lattice_angstrom": [[0.0, 4.361, 0.0], [-5.035, 0.0, 0.0], [-1.233, -2.228, 33.186]], "species": ["Bi", "Ca", "Bi", "C", "C", "C", "C", "C", "C", "C", "C", "C", "C", "C", "C", "C", "C", "C", "C", "C", "C", "C", "C", "C", "C", "C", "C", "C", "C", "C", "C", "C", "C", "C", "C", "C", "C", "C", "C", "C", "C", "C", "C", "C", "C", "C", "C", "C", "C", "C", "C", "C", "C", "C", "C", "C", "C", "C", "C", "C", "C", "C", "C", "C", "C", "C", "C", "C", "C", "C", "C", "C", "C", "C", "C", "Bi", "Ca", "Bi", "Ca", "Bi", "Bi", "Ca"], "cartesian_positions_angstrom": [[-2.498, 3.976, -13.14], [-5.033, 4.124, -10.624], [-2.517, 1.802, -10.6], [0.002, 2.906, -8.503], [-3.76, 0.732, -8.457], [-1.28, 0.729, -8.456], [-2.518, 2.879, -8.44], [-0.002, 1.464, -8.064], [-1.253, 3.624, -8.044], [-3.78, 3.626, -8.045], [-2.52, 1.439, -7.933], [-1.257, 3.635, -6.413], [-3.773, 3.638, -6.42], [0.002, 1.454, -6.422], [-2.518, 1.452, -6.388], [0.003, 0.003, -5.925], [-3.781, 2.185, -5.915], [-2.517, 4.357, -5.905], [-1.254, 2.178, -5.912], [0.003, 4.357, -4.37], [-3.777, 2.182, -4.366], [-2.513, 4.362, -4.361], [-1.257, 2.185, -4.366], [-3.776, 0.726, -3.857], [0.001, 2.906, -3.849], [-1.252, 0.729, -3.86], [-2.515, 2.911, -3.849], [-3.777, 0.727, -2.313], [0.0, 2.907, -2.313], [-1.259, 0.727, -2.313], [-2.518, 2.907, -2.313], [-2.518, 1.454, -1.799], [-3.777, 3.634, -1.799], [0.0, 1.454, -1.799], [-1.259, 3.634, -1.799], [-2.518, 1.454, -0.257], [-3.777, 3.634, -0.257], [0.0, 1.454, -0.257], [-1.259, 3.634, -0.257], [-1.259, 2.18, 0.257], [-2.518, 0.0, 0.257], [-3.777, 2.18, 0.257], [0.0, 0.0, 0.257], [-1.259, 2.18, 1.799], [-2.518, 0.0, 1.799], [-3.777, 2.18, 1.799], [0.0, 0.0, 1.799], [0.0, 2.907, 2.313], [-1.259, 0.727, 2.313], [-2.518, 2.907, 2.313], [-3.777, 0.727, 2.313], [0.003, 2.906, 3.854], [-1.262, 0.726, 3.853], [-2.517, 2.91, 3.854], [-3.778, 0.727, 3.853], [-2.523, 1.455, 4.364], [-1.256, 3.636, 4.365], [-5.035, 1.451, 4.364], [-3.775, 3.635, 4.369], [-1.261, 3.635, 5.909], [-5.035, 1.454, 5.91], [-2.521, 1.447, 5.912], [-3.774, 3.632, 5.924], [-1.262, 2.179, 6.395], [0.0, 4.359, 6.418], [-2.517, 4.357, 6.426], [-3.777, 2.179, 6.421], [-1.262, 2.183, 7.933], [-2.527, 0.001, 8.046], [-5.033, 0.003, 8.046], [-3.783, 2.162, 8.059], [-1.264, 0.744, 8.442], [-2.501, 2.893, 8.459], [-0.026, 2.897, 8.462], [-3.777, 0.722, 8.512], [-1.265, 1.918, 10.578], [-3.782, 3.924, 10.66], [-1.279, 4.087, 13.16], [-3.81, 1.881, 14.096], [-1.329, 1.847, 16.491], [-3.684, 4.058, 16.758], [-1.205, 3.972, 19.152]]}, "structure_relaxed_in_r2scan": {"lattice_angstrom": [[0.0, 4.361, 0.0], [-5.035, 0.0, 0.0], [-1.256, -2.237, 33.244]], "species": ["Bi", "Ca", "Bi", "C", "C", "C", "C", "C", "C", "C", "C", "C", "C", "C", "C", "C", "C", "C", "C", "C", "C", "C", "C", "C", "C", "C", "C", "C", "C", "C", "C", "C", "C", "C", "C", "C", "C", "C", "C", "C", "C", "C", "C", "C", "C", "C", "C", "C", "C", "C", "C", "C", "C", "C", "C", "C", "C", "C", "C", "C", "C", "C", "C", "C", "C", "C", "C", "C", "C", "C", "C", "C", "C", "C", "C", "Bi", "Ca", "Bi", "Ca", "Bi", "Bi", "Ca"], "cartesian_positions_angstrom": [[-2.489, 4.036, -13.114], [-5.041, 4.29, -10.493], [-2.528, 1.959, -10.666], [-0.006, 2.893, -8.455], [-3.763, 0.726, -8.441], [-1.275, 0.726, -8.438], [-2.523, 2.876, -8.434], [-0.001, 1.455, -8.06], [-1.265, 3.621, -8.037], [-3.781, 3.621, -8.036], [-2.52, 1.436, -7.949], [-1.256, 3.631, -6.421], [-3.773, 3.639, -6.42], [0.004, 1.46, -6.417], [-2.517, 1.458, -6.399], [-0.0, 0.005, -5.934], [-3.776, 2.188, -5.912], [-2.511, 4.361, -5.919], [-1.255, 2.182, -5.913], [0.004, 4.366, -4.374], [-3.778, 2.184, -4.361], [-2.516, 4.363, -4.374], [-1.255, 2.18, -4.362], [-3.772, 0.728, -3.856], [0.001, 2.914, -3.856], [-1.257, 0.724, -3.856], [-2.516, 2.913, -3.856], [-3.777, 0.727, -2.313], [0.0, 2.907, -2.313], [-1.259, 0.727, -2.313], [-2.518, 2.907, -2.313], [-2.518, 1.454, -1.799], [-3.777, 3.634, -1.799], [0.0, 1.454, -1.799], [-1.259, 3.634, -1.799], [-2.518, 1.454, -0.257], [-3.777, 3.634, -0.257], [0.0, 1.454, -0.257], [-1.259, 3.634, -0.257], [-1.259, 2.18, 0.257], [-2.518, 0.0, 0.257], [-3.777, 2.18, 0.257], [0.0, 0.0, 0.257], [-1.259, 2.18, 1.799], [-2.518, 0.0, 1.799], [-3.777, 2.18, 1.799], [0.0, 0.0, 1.799], [0.0, 2.907, 2.313], [-1.259, 0.727, 2.313], [-2.518, 2.907, 2.313], [-3.777, 0.727, 2.313], [0.005, 2.908, 3.857], [-1.259, 0.731, 3.856], [-2.515, 2.909, 3.857], [-3.776, 0.73, 3.856], [-2.52, 1.456, 4.369], [-1.255, 3.639, 4.362], [-5.032, 1.455, 4.371], [-3.773, 3.638, 4.372], [-1.254, 3.637, 5.907], [-5.03, 1.456, 5.923], [-2.519, 1.454, 5.919], [-3.776, 3.634, 5.932], [-1.258, 2.184, 6.398], [-0.001, 4.364, 6.418], [-2.512, 4.36, 6.415], [-3.773, 2.183, 6.422], [-1.257, 2.194, 7.946], [-2.521, 0.009, 8.032], [-5.036, 0.015, 8.033], [-3.778, 2.18, 8.062], [-1.262, 0.753, 8.429], [-2.502, 2.906, 8.44], [-0.016, 2.912, 8.44], [-3.777, 0.741, 8.456], [-1.261, 1.693, 10.655], [-3.777, 3.719, 10.5], [-1.25, 3.978, 13.11], [-3.768, 1.757, 14.136], [-1.244, 1.817, 16.55], [-3.763, 3.975, 16.724], [-1.227, 4.025, 19.134]]}}, {"contact_face": "(001)", "contact_strains_percent": [5.5, 0.6], "area_angstrom2": 43.9, "formula": "C176Bi16Ca9", "electron_barrier_eV": 3.99, "hole_barrier_eV": 1.31, "interface_energy_J_per_m2": 4.03, "rough_electron_barriers_at_the_semiconductors_upper_and_lower_faces_from_the_field_in_its_middle_eV": [3.89, 4.08], "k_mesh": [6, 4, 1], "largest_force_eV_per_angstrom": 0.255, "relaxation_settled": true, "thickest_mixed_layer_angstrom": 0.0, "contact_atoms": 25, "contact_atoms_over_3.6_angstrom_from_the_semiconductors": 18, "structure_from_the_learned_potential": {"lattice_angstrom": [[-5.035, 0.0, 0.0], [2.518, -8.722, 0.0], [-1.025, 2.594, 41.389]], "species": ["Ca", "Bi", "Bi", "Ca", "Bi", "Bi", "C", "C", "C", "C", "C", "C", "C", "C", "C", "C", "C", "C", "C", "C", "C", "C", "C", "C", "C", "C", "C", "C", "C", "C", "C", "C", "C", "C", "C", "C", "C", "C", "C", "C", "C", "C", "C", "C", "C", "C", "C", "C", "C", "C", "C", "C", "C", "C", "C", "C", "C", "C", "C", "C", "C", "C", "C", "C", "C", "C", "C", "C", "C", "C", "C", "C", "C", "C", "C", "C", "C", "C", "C", "C", "C", "C", "C", "C", "C", "C", "C", "C", "C", "C", "C", "C", "C", "C", "C", "C", "C", "C", "C", "C", "C", "C", "C", "C", "C", "C", "C", "C", "C", "C", "C", "C", "C", "C", "C", "C", "C", "C", "C", "C", "C", "C", "C", "C", "C", "C", "C", "C", "C", "C", "C", "C", "C", "C", "C", "C", "C", "C", "C", "C", "C", "C", "C", "C", "C", "C", "C", "C", "C", "C", "C", "C", "C", "C", "C", "C", "C", "C", "C", "C", "C", "C", "C", "C", "C", "C", "C", "C", "C", "C", "C", "C", "C", "C", "C", "C", "C", "C", "C", "C", "C", "C", "Ca", "Ca", "Bi", "Bi", "Bi", "Bi", "Ca", "Ca", "Bi", "Bi", "Ca", "Bi", "Bi", "Ca", "Bi", "Bi", "Ca", "Bi", "Bi"], "cartesian_positions_angstrom": [[-2.889, -4.21, -15.295], [-0.227, -6.679, -14.889], [-0.266, -1.553, -15.014], [-2.899, -1.028, -12.723], [-2.688, -7.192, -12.536], [-1.08, -3.75, -12.505], [-3.767, -2.176, -10.606], [0.01, -8.712, -10.537], [-1.286, -6.556, -10.526], [1.285, -6.548, -10.508], [-1.256, -2.212, -10.506], [-2.519, -8.696, -10.503], [-0.019, -4.345, -10.497], [-2.492, -4.358, -10.479], [-0.002, -5.822, -10.151], [0.016, -1.458, -10.15], [-3.769, -3.611, -10.128], [-2.527, -1.458, -10.107], [-1.248, -7.997, -10.046], [1.252, -8.0, -10.027], [-2.51, -5.809, -10.022], [-1.261, -3.636, -9.944], [0.002, -5.81, -8.486], [-2.514, -1.455, -8.478], [-0.0, -1.452, -8.493], [-3.78, -3.63, -8.486], [1.255, -7.994, -8.462], [-1.258, -7.998, -8.466], [-2.517, -5.818, -8.458], [-1.253, -3.629, -8.429], [-3.78, -0.73, -7.977], [1.261, -5.079, -7.976], [-1.254, -0.73, -7.976], [-0.004, -7.261, -7.972], [0.008, -2.898, -7.962], [-2.523, -2.906, -7.967], [-2.517, -7.275, -7.953], [-1.258, -5.091, -7.959], [-3.772, -0.728, -6.421], [-2.52, -2.905, -6.422], [-1.262, -0.73, -6.424], [1.255, -5.088, -6.423], [-2.518, -7.264, -6.413], [0.004, -2.908, -6.413], [-0.001, -7.264, -6.424], [-1.257, -5.088, -6.419], [-2.516, 0.005, -5.91], [-1.258, -2.182, -5.908], [-5.036, -0.002, -5.915], [0.001, -4.365, -5.902], [-2.519, -4.36, -5.911], [1.255, -6.54, -5.905], [-3.775, -2.181, -5.907], [-1.256, -6.539, -5.903], [-1.258, -6.543, -4.365], [-2.516, -8.721, -4.372], [-0.001, -8.723, -4.367], [-3.777, -2.176, -4.368], [-1.256, -2.179, -4.367], [-2.519, -4.362, -4.369], [-0.0, -4.362, -4.361], [1.258, -6.542, -4.364], [0.0, -1.45, -3.851], [1.258, -7.997, -3.854], [-0.001, -5.817, -3.849], [-2.516, -1.455, -3.852], [-1.259, -7.996, -3.851], [-2.518, -5.814, -3.851], [-3.776, -3.631, -3.853], [-1.262, -3.633, -3.853], [0.0, -1.454, -2.313], [1.259, -7.995, -2.313], [0.0, -5.814, -2.313], [-2.518, -1.454, -2.313], [-1.259, -7.995, -2.313], [-2.518, -5.814, -2.313], [-3.777, -3.634, -2.313], [-1.259, -3.634, -2.313], [-3.777, -0.727, -1.799], [-2.518, -7.268, -1.799], [1.259, -5.088, -1.799], [-1.259, -0.727, -1.799], [0.0, -7.268, -1.799], [-1.259, -5.088, -1.799], [-2.518, -2.907, -1.799], [0.0, -2.907, -1.799], [-3.777, -0.727, -0.257], [-2.518, -7.268, -0.257], [1.259, -5.088, -0.257], [-1.259, -0.727, -0.257], [0.0, -7.268, -0.257], [-1.259, -5.088, -0.257], [-2.518, -2.907, -0.257], [0.0, -2.907, -0.257], [-2.518, 0.0, 0.257], [-1.259, -6.541, 0.257], [-2.518, -4.361, 0.257], [0.0, 0.0, 0.257], [1.259, -6.541, 0.257], [0.0, -4.361, 0.257], [-1.259, -2.18, 0.257], [-3.777, -2.18, 0.257], [-2.518, 0.0, 1.799], [-1.259, -6.541, 1.799], [-2.518, -4.361, 1.799], [0.0, 0.0, 1.799], [1.259, -6.541, 1.799], [0.0, -4.361, 1.799], [-1.259, -2.18, 1.799], [-3.777, -2.18, 1.799], [1.259, -7.995, 2.313], [0.0, -5.814, 2.313], [-1.259, -3.634, 2.313], [-1.259, -7.995, 2.313], [-2.518, -5.814, 2.313], [-3.777, -3.634, 2.313], [0.0, -1.454, 2.313], [-2.518, -1.454, 2.313], [1.26, -7.992, 3.853], [0.002, -5.815, 3.851], [-1.26, -3.634, 3.855], [-1.258, -8.0, 3.852], [-2.517, -5.814, 3.848], [-3.776, -3.634, 3.853], [0.001, -1.456, 3.853], [-2.52, -1.453, 3.854], [-1.259, -5.09, 4.36], [-0.0, -2.909, 4.362], [-1.259, -0.725, 4.361], [1.262, -5.089, 4.36], [-0.002, -7.271, 4.366], [-2.519, -2.907, 4.362], [-3.777, -0.728, 4.371], [-2.513, -7.267, 4.362], [-1.259, -5.087, 5.897], [-0.001, -7.266, 5.906], [-0.002, -2.907, 5.903], [-1.258, -0.723, 5.903], [1.259, -5.096, 5.895], [-2.517, -2.907, 5.903], [-3.778, -0.724, 5.916], [-2.519, -7.266, 5.904], [0.002, -8.72, 6.424], [0.005, -4.363, 6.405], [-1.261, -6.541, 6.411], [-2.523, -4.363, 6.406], [-1.259, -2.173, 6.414], [1.259, -6.547, 6.421], [-2.52, -8.717, 6.424], [-3.776, -2.181, 6.415], [0.003, -4.36, 7.944], [-2.523, -4.359, 7.946], [-0.004, -8.725, 7.981], [-1.261, -6.543, 7.954], [-1.26, -2.181, 7.961], [1.254, -6.546, 7.964], [0.005, -0.008, 7.981], [-3.773, -2.17, 7.976], [-1.259, -3.636, 8.434], [-0.006, -5.81, 8.45], [-2.518, -5.813, 8.448], [-3.779, -3.63, 8.456], [1.262, -8.002, 8.466], [-1.26, -7.993, 8.479], [-0.003, -1.46, 8.476], [-2.511, -1.455, 8.479], [-1.258, -3.626, 9.972], [-2.518, -5.817, 10.015], [-0.002, -5.816, 10.018], [-3.775, -3.64, 10.076], [-1.258, -7.996, 10.085], [1.258, -7.986, 10.083], [-2.518, -1.448, 10.12], [-0.01, -1.446, 10.119], [-1.262, -5.072, 10.46], [1.26, -5.107, 10.481], [-1.264, -0.718, 10.484], [-0.016, -2.926, 10.509], [-2.526, -7.245, 10.52], [-2.499, -2.927, 10.511], [0.008, -7.245, 10.52], [-3.782, -0.734, 10.599], [-1.261, -7.966, 12.582], [-3.773, -2.285, 12.664], [1.259, -6.102, 12.678], [-1.256, -4.143, 12.651], [-1.278, -0.334, 14.815], [-3.798, -4.146, 15.655], [-1.278, -6.456, 15.745], [-3.82, -1.385, 17.273], [1.236, -7.453, 17.576], [-1.277, -3.885, 17.725], [-1.282, -6.746, 19.812], [-3.802, -4.395, 19.926], [-1.319, -1.022, 19.673], [-3.855, -1.639, 21.876], [1.23, -7.482, 21.941], [-1.274, -4.088, 22.078], [-1.273, -6.801, 24.227], [-3.791, -4.438, 24.366], [-1.369, -1.104, 24.045]]}, "structure_relaxed_in_r2scan": {"lattice_angstrom": [[-5.035, 0.0, 0.0], [2.518, -8.722, 0.0], [-1.012, 2.861, 41.299]], "species": ["Ca", "Bi", "Bi", "Ca", "Bi", "Bi", "C", "C", "C", "C", "C", "C", "C", "C", "C", "C", "C", "C", "C", "C", "C", "C", "C", "C", "C", "C", "C", "C", "C", "C", "C", "C", "C", "C", "C", "C", "C", "C", "C", "C", "C", "C", "C", "C", "C", "C", "C", "C", "C", "C", "C", "C", "C", "C", "C", "C", "C", "C", "C", "C", "C", "C", "C", "C", "C", "C", "C", "C", "C", "C", "C", "C", "C", "C", "C", "C", "C", "C", "C", "C", "C", "C", "C", "C", "C", "C", "C", "C", "C", "C", "C", "C", "C", "C", "C", "C", "C", "C", "C", "C", "C", "C", "C", "C", "C", "C", "C", "C", "C", "C", "C", "C", "C", "C", "C", "C", "C", "C", "C", "C", "C", "C", "C", "C", "C", "C", "C", "C", "C", "C", "C", "C", "C", "C", "C", "C", "C", "C", "C", "C", "C", "C", "C", "C", "C", "C", "C", "C", "C", "C", "C", "C", "C", "C", "C", "C", "C", "C", "C", "C", "C", "C", "C", "C", "C", "C", "C", "C", "C", "C", "C", "C", "C", "C", "C", "C", "C", "C", "C", "C", "C", "C", "Ca", "Ca", "Bi", "Bi", "Bi", "Bi", "Ca", "Ca", "Bi", "Bi", "Ca", "Bi", "Bi", "Ca", "Bi", "Bi", "Ca", "Bi", "Bi"], "cartesian_positions_angstrom": [[-2.944, -4.502, -15.216], [-0.231, -6.982, -14.887], [-0.326, -1.626, -15.12], [-2.942, -1.086, -12.683], [-2.646, -7.178, -12.496], [-1.08, -3.764, -12.503], [-3.775, -2.177, -10.575], [0.01, -8.699, -10.534], [-1.285, -6.556, -10.512], [1.281, -6.544, -10.505], [-1.262, -2.205, -10.516], [-2.515, -8.694, -10.493], [-0.018, -4.352, -10.491], [-2.491, -4.362, -10.471], [-0.005, -5.823, -10.139], [0.003, -1.456, -10.138], [-3.768, -3.62, -10.132], [-2.522, -1.45, -10.104], [-1.246, -7.998, -10.041], [1.251, -7.996, -10.033], [-2.514, -5.806, -10.023], [-1.262, -3.629, -9.947], [0.001, -5.811, -8.489], [-2.52, -1.45, -8.488], [-0.006, -1.452, -8.495], [-3.777, -3.631, -8.487], [1.258, -7.995, -8.468], [-1.256, -7.992, -8.47], [-2.517, -5.808, -8.457], [-1.26, -3.63, -8.432], [-3.782, -0.727, -7.985], [1.257, -5.081, -7.979], [-1.259, -0.727, -7.983], [0.0, -7.263, -7.974], [0.003, -2.903, -7.969], [-2.524, -2.901, -7.967], [-2.517, -7.268, -7.962], [-1.256, -5.089, -7.957], [-3.778, -0.726, -6.427], [-2.524, -2.898, -6.419], [-1.26, -0.729, -6.429], [1.257, -5.083, -6.423], [-2.516, -7.264, -6.42], [0.003, -2.902, -6.418], [0.002, -7.266, -6.422], [-1.255, -5.089, -6.417], [-2.518, -0.001, -5.915], [-1.259, -2.177, -5.908], [-5.037, 0.002, -5.917], [0.0, -4.359, -5.907], [-2.517, -4.356, -5.913], [1.26, -6.539, -5.913], [-3.78, -2.176, -5.905], [-1.256, -6.54, -5.907], [-1.257, -6.543, -4.366], [-2.518, -8.719, -4.372], [-0.001, -8.721, -4.37], [-3.778, -2.175, -4.364], [-1.258, -2.179, -4.364], [-2.519, -4.362, -4.369], [0.002, -4.357, -4.365], [1.258, -6.54, -4.371], [-0.0, -1.448, -3.853], [1.257, -7.995, -3.856], [0.0, -5.814, -3.855], [-2.517, -1.452, -3.854], [-1.258, -7.995, -3.856], [-2.517, -5.817, -3.856], [-3.775, -3.631, -3.856], [-1.26, -3.635, -3.855], [0.0, -1.454, -2.313], [1.259, -7.995, -2.313], [0.0, -5.814, -2.313], [-2.518, -1.454, -2.313], [-1.259, -7.995, -2.313], [-2.518, -5.814, -2.313], [-3.777, -3.634, -2.313], [-1.259, -3.634, -2.313], [-3.777, -0.727, -1.799], [-2.518, -7.268, -1.799], [1.259, -5.088, -1.799], [-1.259, -0.727, -1.799], [0.0, -7.268, -1.799], [-1.259, -5.088, -1.799], [-2.518, -2.907, -1.799], [0.0, -2.907, -1.799], [-3.777, -0.727, -0.257], [-2.518, -7.268, -0.257], [1.259, -5.088, -0.257], [-1.259, -0.727, -0.257], [0.0, -7.268, -0.257], [-1.259, -5.088, -0.257], [-2.518, -2.907, -0.257], [0.0, -2.907, -0.257], [-2.518, 0.0, 0.257], [-1.259, -6.541, 0.257], [-2.518, -4.361, 0.257], [0.0, 0.0, 0.257], [1.259, -6.541, 0.257], [0.0, -4.361, 0.257], [-1.259, -2.18, 0.257], [-3.777, -2.18, 0.257], [-2.518, 0.0, 1.799], [-1.259, -6.541, 1.799], [-2.518, -4.361, 1.799], [0.0, 0.0, 1.799], [1.259, -6.541, 1.799], [0.0, -4.361, 1.799], [-1.259, -2.18, 1.799], [-3.777, -2.18, 1.799], [1.259, -7.995, 2.313], [0.0, -5.814, 2.313], [-1.259, -3.634, 2.313], [-1.259, -7.995, 2.313], [-2.518, -5.814, 2.313], [-3.777, -3.634, 2.313], [0.0, -1.454, 2.313], [-2.518, -1.454, 2.313], [1.261, -7.995, 3.856], [-0.001, -5.813, 3.854], [-1.257, -3.636, 3.855], [-1.259, -7.996, 3.855], [-2.516, -5.816, 3.854], [-3.776, -3.633, 3.854], [0.003, -1.45, 3.855], [-2.517, -1.454, 3.855], [-1.259, -5.089, 4.37], [0.0, -2.903, 4.363], [-1.258, -0.727, 4.367], [1.26, -5.089, 4.364], [0.001, -7.269, 4.363], [-2.516, -2.906, 4.366], [-3.774, -0.727, 4.369], [-2.517, -7.27, 4.369], [-1.258, -5.089, 5.912], [0.002, -7.27, 5.906], [-0.0, -2.906, 5.906], [-1.258, -0.723, 5.914], [1.26, -5.089, 5.904], [-2.517, -2.904, 5.91], [-3.775, -0.73, 5.916], [-2.516, -7.275, 5.912], [-0.002, -8.722, 6.427], [0.004, -4.359, 6.414], [-1.258, -6.549, 6.42], [-2.521, -4.359, 6.414], [-1.257, -2.174, 6.418], [1.261, -6.544, 6.418], [-2.513, -8.727, 6.431], [-3.778, -2.183, 6.428], [-0.004, -4.368, 7.955], [-2.517, -4.361, 7.954], [-0.001, -8.727, 7.989], [-1.261, -6.543, 7.963], [-1.26, -2.18, 7.971], [1.261, -6.544, 7.966], [-0.001, -0.002, 7.993], [-3.778, -2.188, 7.992], [-1.258, -3.634, 8.451], [-0.004, -5.819, 8.464], [-2.514, -5.812, 8.464], [-3.78, -3.645, 8.466], [1.256, -7.995, 8.475], [-1.258, -7.994, 8.495], [-0.002, -1.46, 8.48], [-2.518, -1.46, 8.48], [-1.26, -3.637, 9.992], [-2.519, -5.819, 10.028], [-0.002, -5.82, 10.028], [-3.778, -3.645, 10.088], [-1.261, -8.001, 10.092], [1.258, -7.999, 10.087], [-2.517, -1.46, 10.138], [-0.003, -1.459, 10.134], [-1.26, -5.076, 10.47], [1.256, -5.107, 10.484], [-1.261, -0.729, 10.443], [-0.018, -2.934, 10.491], [-2.531, -7.257, 10.517], [-2.503, -2.936, 10.492], [0.01, -7.258, 10.515], [-3.778, -0.732, 10.606], [-1.258, -7.959, 12.566], [-3.781, -2.327, 12.579], [1.261, -6.137, 12.68], [-1.261, -4.236, 12.692], [-1.272, -0.404, 14.638], [-3.786, -4.102, 15.652], [-1.269, -6.332, 15.598], [-3.83, -1.252, 17.06], [1.239, -7.435, 17.391], [-1.304, -3.871, 17.63], [-1.268, -6.728, 19.662], [-3.746, -4.37, 20.041], [-1.354, -0.996, 19.544], [-3.89, -1.574, 21.777], [1.225, -7.454, 21.784], [-1.274, -4.122, 21.963], [-1.285, -6.831, 24.065], [-3.719, -4.456, 24.394], [-1.408, -1.054, 24.021]]}}], "notes_on_the_results": {"notes": ["the search could add or remove atoms at the chemical potentials given, as if from a reservoir, and the interface energy includes what that gained; had the two crystals been their only source, with pure elements left over, the same cells would give 4.14 J/m², or less if those elements reacted in turn"]}, "run_times": ["structure search with the learned potential PET-MAD, 2 runs (82 to 201 atoms): 551 to 1,087 s each on 16 vCPUs (AMD EPYC).", "r²SCAN relaxation in our DFT code, 2 runs (82 to 201 atoms): 181 to 409 s each on 16 vCPUs (AMD EPYC).", "r²SCAN single point in our DFT code (82 atoms): 73 s on 16 vCPUs (AMD EPYC).", "r²SCAN single point in our DFT code (201 atoms): 395 s on 16 vCPUs (AMD EPYC)."]}